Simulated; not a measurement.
{"series": "SiH2CH2CHCH2*, on the clean faces of conductors", "what_changes": "the face", "about": "These values are gathered from the members' own records, and the series may have further members that aren't given here. A pair of members is compared in the methods that have both. The methods disagree on it if two put it in opposite orders, each by more than any stated margin, and it's otherwise too close to tell if one is within that margin. Signs are counted likewise. A percentage is null where the mean size is within the margin. Agreement between methods doesn't show that they're right.", "quantities": [{"quantity": "the energy of 3 CH4(g) + SiH4(g) → SiH2CH2CHCH2* + 4.5 H2(g), in eV", "methods_and_checks": ["Plane-wave PAW DFT. rev-vdW-DF2 made the structures and vibrations, from starts that learned potentials proposed, and r²SCAN+rVV10, optB88-vdW and RPBE are single points on those structures. optB88-vdW is close kin to rev-vdW-DF2, so their agreement shows little, and RPBE has no dispersion, so it binds large fragments too weakly. A star marks what is adsorbed. Each fragment is alone in its cell on a clean face, where a film that grows is crowded and rough. Energies are electronic, with no zero-point energy unless they say so. Against 9 binding energies of H, O and small molecules on Ru, Rh and Ir, derived from measurements, the mean absolute error was 0.33 eV (29% of the mean size) in rev-vdW-DF2, 0.49 (43%) in r²SCAN+rVV10, 0.33 (29%) in optB88-vdW and 0.29 (25%) in RPBE. In rev-vdW-DF2, all of them were too strong. RPBE's error is mostly that of NH₃ and two alkanes, which it binds too weakly or not at all. In rev-vdW-DF2, 7 differences between them of over 0.2 eV (0.61 on average) were 25% off, and 100% had the right sign. So rev-vdW-DF2 missed our pass mark (0.2 eV and 25%, with differences under 50% off and 85% right in sign). Trends between faces are barely tested. No measured case had a halogen, a precursor or a large ligand, or was on Mo or a compound."], "members": [{"member": "CoSi(100)", "rev-vdW-DF2": 0.55, "r²SCAN+rVV10": 0.57, "optB88-vdW": 0.76, "RPBE": 2.1}, {"member": "IrSi(011)", "rev-vdW-DF2": 0.59, "r²SCAN+rVV10": 0.46, "optB88-vdW": 0.85, "RPBE": 2.23}, {"member": "MnP-type RhSi(011)", "rev-vdW-DF2": 1.12, "r²SCAN+rVV10": 1.26, "optB88-vdW": 1.24, "RPBE": 2.73}, {"member": "NiSi₂(111)", "rev-vdW-DF2": 1.61, "r²SCAN+rVV10": 1.74, "optB88-vdW": 1.55, "RPBE": 2.92}, {"member": "PtSi(011)", "rev-vdW-DF2": 1.01, "r²SCAN+rVV10": 1.06, "optB88-vdW": 1.05, "RPBE": 2.38}, {"member": "δ-Ni₂Si(100)", "rev-vdW-DF2": 0.27, "r²SCAN+rVV10": 0.29, "optB88-vdW": 0.47, "RPBE": 1.73}], "agreement": {"margin": 0.05, "all methods but RPBE": {"on_each_member's_sign": {"agree": 6, "disagree": 0}, "on_each_pair's_order": {"agree": 14, "disagree": 1}}, "all methods": {"on_each_member's_sign": {"agree": 6, "disagree": 0}, "on_each_pair's_order": {"agree": 14, "disagree": 1}}, "r²SCAN+rVV10 against rev-vdW-DF2": {"on_each_member's_sign": {"agree": 6, "disagree": 0}, "on_each_pair's_order": {"agree": 14, "disagree": 0, "too_close_to_tell": 1}, "mean_difference": 0.0383, "mean_absolute_difference_as_percent_of_the_mean_size": 9.5, "mean_absolute_difference_in_changes_between_members_as_percent_of_their_mean_size": 19.4}, "optB88-vdW against rev-vdW-DF2": {"on_each_member's_sign": {"agree": 6, "disagree": 0}, "on_each_pair's_order": {"agree": 14, "disagree": 0, "too_close_to_tell": 1}, "mean_difference": 0.128, "mean_absolute_difference_as_percent_of_the_mean_size": 17.3, "mean_absolute_difference_in_changes_between_members_as_percent_of_their_mean_size": 24.8}, "RPBE against rev-vdW-DF2": {"on_each_member's_sign": {"agree": 6, "disagree": 0}, "on_each_pair's_order": {"agree": 14, "disagree": 0, "too_close_to_tell": 1}, "mean_difference": 1.49, "mean_absolute_difference_as_percent_of_the_mean_size": 173.6, "mean_absolute_difference_in_changes_between_members_as_percent_of_their_mean_size": 27.9}}}]}